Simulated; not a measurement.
{"formula": "Cs2RbPuF6", "space_group": "Fm-3m", "property": "effective masses", "method": {"name": "r²SCAN without spin–orbit coupling or phonons, as the bare bands' conductivity masses, averaged over each edge's carriers at 300 K", "program": "The DFT code and BoltzTraP2 26.3.1"}, "notes": ["The distance to the next band is the least at one k-point, among the states within 0.1 eV of the edge.", "The masses are averaged over magnetic domains.", "A density-of-states mass is that of one band with both spins which would hold as many carriers.", "The moments are held in their order, which a real crystal may have lost at 300 K. Another order, even of nearly the same energy, can halve or double a heavy mass.", "Values are capped at 50 mₑ. A heavier mass is only rough, and the interpolation's noise can make it far too light.", "In reality an actinide's 5f bands are much changed by spin–orbit coupling and by correlation, which are left out, so the figures for any edge that is made of them are only a rough guide.", "The remaining notes are on the crystal's structure and ground state.", "A partly filled 5f shell has several states in r²SCAN, and a calculation can end in one that is up to 0.1 eV per atom above the lowest, with another gap and another ranking of the magnetic orders.", "r²SCAN puts the filled 5f levels of plutonium too high and the empty ones too low, so the real gap may be much wider than r²SCAN's, as it was by 1.5 to 2 eV in our tests of three dioxides.", "With spin–orbit coupling a gap in r²SCAN is usually too narrow, so it needn't be nearer the real one than the gap without.", "r²SCAN can choose the wrong magnetic order, or give one to a crystal that really has none."], "caution": "Some of these results are doubtful; see the notes after them.", "values": {"electron_mass_mₑ": "over 50", "electron_density_of_states_mass_mₑ": 34, "effective_density_of_conduction_states_at_300_K_per_cm3": 5e+21, "conduction_bottom_at": "L", "distance_to_the_next_conduction_band_of_its_spin_eV": 0.0, "distance_to_the_conduction_bottom_of_the_other_spin_eV": 0.17, "hole_mass_mₑ": "over 50", "hole_density_of_states_mass_mₑ": 29, "effective_density_of_valence_states_at_300_K_per_cm3": 3.8e+21, "valence_top_at": "X", "distance_to_the_next_valence_band_of_its_spin_eV": 0.2, "distance_to_the_valence_top_of_the_other_spin_eV": "over 3"}, "structure": {"cell": {"a": 9.857}, "sites": [["Cs", "8c", 0.25, 0.25, 0.25], ["Rb", "4a", 0, 0, 0], ["Pu", "4b", 0.5, 0.5, 0.5], ["F", "24e", 0.2694, 0, 0]], "relaxed_in": "r²SCAN", "starting_structure": "a calculated one from the Alexandria database"}, "ground_state": {"method": "r²SCAN", "program": "dft", "energy_above_hull_meV_per_atom": 35, "magnetic_order": "ferromagnetic", "kind_of_order_is_decided_in_this_method": false}, "notes_on_the_results": {"notes": ["Electrons, whose edge lies at L: 91 mₑ in all directions. Their density-of-states mass, that of one band with both spins which would hold as many carriers as all their valleys do, is 34.3 mₑ. Two bands of one spin meet at the edge, to within 5 meV. The other spin's edge lies about 0.17 eV higher.", "The valence band comes within 0.02 eV of its top at L too.", "Holes, whose edge lies at X: 9000 mₑ in all directions. Their band comes within 0.02 eV of that edge at L, where the gap counts as direct. Their density-of-states mass, that of one band with both spins which would hold as many carriers as all their valleys do, is 28.6 mₑ. At the edge's own wavevector, the next band of its spin lies 0.21 eV lower. Among the states within 0.1 eV of the edge, that vertical distance falls to about 0.20 eV. The other spin's edge lies about 4.99 eV lower.", "HSE06 puts the conduction bottom at Γ, so the electrons' masses may differ from these.", "HSE06 puts the valence top at Γ, so the holes' masses may differ from these.", "The gap of these bands, 1.46 eV, is well under HSE06's, 3.21, so their edges may be other states than the real ones, or have other shapes.", "The remaining notes are on the crystal's structure and ground state.", "The ground state's moments on plutonium are the spins alone, without the orbital moments that spin–orbit coupling brings. The real moments on plutonium, and their order, may be quite different, or they may vanish.", "The magnetic order is undecided, since the lowest states are too close to rank with confidence.", "A distortion to a lower symmetry strains the crystal by up to 0.7% and shifts atoms by up to 0.02 Å, which is averaged out in the structure that is given."], "on_the_method": {"known_error": "We have no test on magnets or on bands as narrow as its electrons' and holes', whose masses depend strongly on the functional, and whose real carriers often hop as small polarons."}}, "run_times": {"this_property": ["r²SCAN single point with band energies, 5 runs (10 atoms, 200 k-points, spin-polarised): from 10 s (bands at 29 k-points) to 63 s (bands at 320 k-points) on 16 vCPUs, summing to 2.6 min.", "r²SCAN single point with band energies (10 atoms, 200 k-points, bands at 1 k-point, spin-polarised): 44 s on 4 vCPUs (Intel Xeon).", "BoltzTraP2, band interpolation and Boltzmann transport (10 atoms, 8 bands, 78 irreducible k-points): 7 s on 4 vCPUs (AMD EPYC).", "Together these used 45 vCPU-minutes."]}}